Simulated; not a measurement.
{"formula": "Hf6PdSn", "space_group": "Pm-3", "property": "magnetic ground state among collinear orders", "method": {"name": "r²SCAN", "program": "dft", "known_error": "On metals with no moment on V to Ni or in an f shell in our tests, it told rightly whether a magnet has a net moment or is an antiferromagnet in 4 of 7, gave moments to 7 of 18 that have no magnetic order, and made weak magnets' moments several times too large. Its competing phases and elements may have used any of our builds. Put on one zero, their energies agreed within 0.13 meV per atom in nine of ten, but about one magnetic run in fifty ended in another state."}, "notes": ["The values with spin–orbit coupling rest on a further run, with no atom moved and the spins started along c. All the others leave it out.", "This is the lowest state found from seven collinear starts."], "caution": "Some of these results are doubtful; see the notes after them.", "structure": {"cell": {"a": 5.489}, "sites": [["Hf", "6f", 0.2449, 0, 0.5], ["Pd", "1a", 0, 0, 0], ["Sn", "1b", 0.5, 0.5, 0.5]], "relaxed_in": "r²SCAN", "starting_structure": "a calculated one from the Alexandria database"}, "values": {"magnetic_order": "ferromagnetic", "kind_of_order_is_decided_in_this_method": false, "net_moment_μB_per_formula_unit": 0.31, "magnetisation_T": 0.022, "spin_polarisation_at_fermi_level_percent": -8, "with_spin_orbit": {"net_spin_moment_μB_per_formula_unit": 0.65}, "without_it_on_the_same_k_points": {"net_spin_moment_μB_per_formula_unit": 0.74}}, "ground_state": {"method": "r²SCAN", "program": "dft", "energy_above_hull_meV_per_atom": 86}, "notes_on_the_results": {"notes": ["Its moments are too faint for the states to be ranked, so the kind of order isn't decided.", "The polarisation is averaged over about 0.1 eV, and is negative since it favours the minority spin.", "The moment lies between the atoms. DFT often gives a metal weak moments that the real one lacks, so this one's may not be real.", "Its states at the Fermi level have no value with spin–orbit coupling, since the ground state and the further runs with it and without it don't all have the same net moment, which may or may not be the coupling's doing."]}}